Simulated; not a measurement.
{"formula": "K2LiLuSb2", "space_group": "Ibam", "property": "Mössbauer parameters", "of": {"nucleus": "121Sb"}, "method": {"name": "r²SCAN+rVV10", "program": "dft", "known_error": "In our tests its isomer shifts missed 16 measured ones by 0.5 mm/s on average, and its quadrupole couplings missed 83 measured ones of various elements, three of them Sb's, by 10% in the median."}, "notes": ["The parameters are for atoms at rest. Velocities are for the γ ray of 37.13 keV. The coupling is eQVzz, for the ground level's tabulated quadrupole moment Q of −543 mb (Stone, IAEA, INDC(NDS)-0833, 2021).", "The isomer shift is against InSb, from the density at the nucleus by a straight line that is fitted to the measured shifts of 16 sites. In our tests that line put InSb itself at +0.47 mm/s, and not at zero. How well it ranks similar crystals hasn't been tested.", "Spin–orbit coupling is left out, which can move the gradients at and beside Lu and Sb. In our tests it moved some heavy elements' by next to nothing, and Bi's in Bi₂Se₃ by over half.", "The remaining notes are on the crystal's structure and ground state.", "The gap in r²SCAN+rVV10 is typically 20 to 30% too narrow, by our tests."], "structure": {"cell": {"a": 7.036, "b": 15.982, "c": 7.116}, "sites": [["K", "8j", 0.2201, 0.1769, 0], ["Li", "4a", 0, 0, 0.25], ["Lu", "4b", 0.5, 0, 0.25], ["Sb", "8j", 0.2452, 0.4006, 0]], "relaxed_in": "r²SCAN+rVV10", "starting_structure": "a guess, made by putting other elements into another crystal's structure, and relaxing or resizing it with learned potentials"}, "values": {"sites": {"Sb": {"isomer_shift_mm_per_s": 1.34, "quadrupole_coupling_mm_per_s": -4.48, "Vzz_1e21_V_per_m2": 10.2, "asymmetry": 0.11, "Vzz_axis": "at 90° to its shortest bond (to Lu)"}}}, "ground_state": {"method": "r²SCAN+rVV10", "program": "dft", "energy_above_hull_meV_per_atom": 11, "magnetic_order": "none"}, "notes_on_the_results": {"notes": ["By Löwdin's projections, Sb's valence shell holds 1.63 s and 4.42 p electrons, of which the p orbital along the axis of Vzz holds 1.45 electrons, and the two across it 1.49 each on average. These counts move charge from anions to cations, so they compare only between sites with like neighbours, and to about 0.03 electron. In our tests an imbalance of under 0.2 electron followed the gradient poorly. In a few test crystals an s electron was worth about −19 mm/s of shift, and a p electron +1.", "The remaining notes are on the crystal's structure and ground state.", "The crystal lies 11 meV per atom above another structure of this formula, one from our own calculations in space group P-4m2."]}, "run_times": {"this_property": ["r²SCAN+rVV10 single point with electric field gradients (12 atoms, 120 k-points): 35 s on 4 vCPUs (Intel Xeon).", "r²SCAN+rVV10 single point (12 atoms, 120 k-points): 59 s on 4 vCPUs (Intel Xeon).", "Together these used 6.3 vCPU-minutes."]}}